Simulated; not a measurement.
{"formula": "BiTiSbO6", "space_group": "P-31c", "property": "relaxed structure and formation energy", "method": {"name": "r²SCAN", "program": "dft", "known_error": "On oxides and halides in our tests, it missed measured formation enthalpies by 0.07 eV per atom and volumes by 1% on average. Its competing phases and elements may have used one too. Put on one zero, their energies agreed within 0.13 meV per atom in nine of ten, but about one magnetic run in fifty ended in another state."}, "notes": ["A learned potential took the relaxation's first steps, and DFT finished it. No distortion of lower symmetry was looked for, except any that an order of spins or orbitals brings, so the crystal may be unstable against one.", "The values with spin–orbit coupling rest on a further run, with no atom moved. All the others leave it out. In our tests on four compounds of Pb, formation energies lay 0.12 eV per atom below measured enthalpies on average without the coupling, and 0.03 below with it.", "The hull is built from a list of measured and predicted phases of these elements, in the same method. Most of those were relaxed by a learned potential and then loosely by DFT, which in a few left the potential's cell as it was.", "In our tests the cohesive energies of 22 transition metals missed by 0.4 eV per atom on average, and a compound carries its elements' errors in proportion.", "Without spin–orbit coupling, which lowers free atoms of Tl, Pb, Bi and Po, the cohesive energy is too high.", "Our list of phases has no other structure of this formula, so none was compared.", "With spin–orbit coupling a gap in r²SCAN is usually too narrow, so it needn't be nearer the real one than the gap without."], "structure": {"cell": {"a": 5.231, "c": 9.919}, "sites": [["Bi", "2b", 0, 0, 0], ["Ti", "2c", "1/3", "2/3", 0.25], ["Sb", "2d", "2/3", "1/3", 0.25], ["O", "12i", 0.0023, 0.3715, 0.1413]], "relaxed_in": "r²SCAN", "before_relaxation": {"source": "a calculated one from the Alexandria database", "space_group": "P-31c", "cell": {"a": 5.287, "c": 10.004}, "sites": [["Bi", "2b", 0, 0, 0], ["Ti", "2c", "1/3", "2/3", 0.25], ["Sb", "2d", "2/3", "1/3", 0.25], ["O", "12i", 0.0034, 0.3714, 0.141]]}}, "values": {"formation_energy_eV_per_atom": -2.093, "energy_above_hull_meV_per_atom": 27, "cohesive_energy_eV_per_atom": 5.04, "band_gap_eV": 2.07, "gap_is_direct": true, "least_direct_gap_eV": 2.07, "density_g_per_cm3": 6.7, "volume_Å3_per_atom": 13.06, "magnetic_order": "none", "formation_energy_with_spin_orbit_eV_per_atom": -2.027, "band_gap_with_spin_orbit_eV": 1.96, "least_direct_gap_with_spin_orbit_eV": 1.96, "dimensions_of_bonding": 3, "is_polar": false, "nearest_neighbours_Å": {"Ti–O": 1.97, "Sb–O": 1.98, "Bi–O": 2.39}, "neighbours": {"Bi": "6 O at 2.39 Å [BiO₆ octahedron]", "Ti": "6 O at 1.97 Å [TiO₆ octahedron, angles 81 to 94°]", "Sb": "6 O at 1.98 Å [SbO₆ octahedron, angles 80 to 94°]", "O": "1 Ti at 1.97 Å, 1 Sb at 1.98 Å (Ti–O–Sb 100°) and 1 Bi at 2.39 Å"}, "shortest_distances_of_other_pairs_Å": {"Ti–Sb": 3.02, "Bi–Ti": 3.91, "Bi–Sb": 3.91}, "lowest_mixture_of_other_formulas": [{"formula": "BiSbO4", "space_group": "C2/c", "share_of_atoms": 0.667, "formation_energy_eV_per_atom": -1.516, "structure_is_from": "the Materials Project"}, {"formula": "TiO2", "space_group": "I4_1/amd", "share_of_atoms": 0.333, "formation_energy_eV_per_atom": -3.326, "structure_is_from": "the Materials Project"}], "energy_above_that_mixture_meV_per_atom": 27}, "notes_on_the_results": {"notes": ["Through its 6 O, Bi shares corners with 6 Ti and 6 Sb. Through its 6 O, Ti shares edges with 3 Sb, and corners with 6 Bi. Through its 6 O, Sb shares edges with 3 Ti, and corners with 6 Bi.", "The formation energy is relative to rhombohedral Bi, ω-Ti (lower in r²SCAN than its usual form), rhombohedral Sb and O₂ molecules.", "The TiO₂ in the mixture lies 14 meV per atom below its usual form, which is in space group P4_2/mnm (COD 9001681).", "The relaxed crystal is itself among the listed phases, one from Alexandria.", "No moments survive from a start with parallel spins.", "The band gap is direct, at Γ.", "Without spin–orbit coupling, a wide gap in r²SCAN of an oxide of Bi is typically within about 10% of the measured edge of absorption."]}, "run_times": {"relaxation_and_ground_state": ["The learned potential PET-MAD, first guess at the structure, which DFT may not use (18 atoms): 15 s on 4 vCPUs (AMD EPYC).", "r²SCAN single point, 3 runs (18 atoms): from 8 s (32 k-points) to 20 s (48 k-points, spin-polarised) on 4 vCPUs (AMD EPYC), summing to 44 s.", "r²SCAN relaxation (18 atoms, 48 k-points, 4 steps): 15 s on 4 vCPUs (AMD EPYC).", "r²SCAN single point with band energies (18 atoms, 48 k-points, bands at 51 k-points): 8 s on 16 vCPUs (AMD EPYC).", "r²SCAN single point with band energies (18 atoms, 48 k-points, bands at 3 k-points): 8 s on 4 vCPUs (AMD EPYC).", "r²SCAN+SOC single point with band energies, 2 runs (18 atoms, 32 k-points): 11 s (bands at 8 k-points) and 13 s (with a search for the band edges over many further k-points) on 16 vCPUs (AMD EPYC).", "Together these used 14 vCPU-minutes."]}}